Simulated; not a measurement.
{"property": "binding of a point defect to a dislocation", "host": "AlN", "host_structure": "wurtzite", "dislocation": "threading screw (c-type) dislocation", "burgers_vector": "[0001], 4.98 Å long", "line": "[0001]", "form": "a bonding from a further search", "defect": "P in place of N", "series": ["Substitutes for N, and its vacancy, at the threading screw (c-type) dislocation in AlN, by defect", "P in place of N at the dislocations of AlN, by dislocation"], "definition": "The defect's energy in the perfect crystal less that at its best place found at the core, each over the same cell without it, so that a positive value means attraction. The defect is defined by the atoms added and removed, and may take any shape. The main value has the Fermi level at the middle of each method's own gap, and on each side the charge that HSE06 makes stable there, among those found. The cores' own bands keep their filling.", "cell": "A periodic cell of 672 atoms, 10.0 Å long along the line, has two straight dislocations of opposite sign. Each lies 19 Å from the nearest other, and the cell was strained to cancel its mean stress, except along the line. One dislocation takes the defect.", "method": "Plane-wave PAW DFT in our DFT code, at 0 K, with no vibrations or spin–orbit coupling. Every run has a cutoff of 330 eV (the middle of its fade, and below the program's default for many elements) and Gaussian smearing of 0.01 eV. r²SCAN relaxed the structures, at its own lattice. The values in HSE06 and a dielectric-dependent r²SCAN hybrid (23.6% exact exchange, which is 1/ε∞ in r²SCAN) are single points on those. Each supercell's energy follows our DFT code's search for lower electronic states, magnetic ones included. The reference is a perfect supercell of 672 atoms with the same length along the line. Forces are under 0.02 eV/Å, at the k-point (¼, ¼, ¼). Charged cells have Kumagai and Oba's correction, with r²SCAN's static permittivity (a mean of 8.2), and the two cells are aligned by the potential at the atoms farthest from the cores. A charge counts only where our own test finds its carriers bound to the defect, and not spread through the cell or along a core. A carrier that only a hybrid's own relaxation would trap is missed.", "search": "At the core the learned potential PET-MAD made 62 relaxations, from unlike sites and from random leaps. At each charge of the main search another learned potential relaxed 42 starts. DFT relaxed 20 structures: the lowest of those and some sites picked for their strain or bonding, and at other charges its own lowest and some with a bond opened. The perfect crystal was searched likewise, with 10 in DFT, some from forms that were found in another supercell.", "known_errors": "This kind of calculation missed its small check against measurements. In Si, r²SCAN binds neutral O 44% and neutral B 90% more strongly than measured, and neutral Au 53% more weakly, though measurements average over sites. A weaker check of sites, mostly against images of nitride alloys, passed with 9 of 10: in eight cases in GaN, AlN and diamond (four from one experiment) r²SCAN puts the solute on the observed side of the core, as its size alone would, and in GaN it picks the dislocation that gathers more Al, but not the one that gathers more Mg. Binding energies in other hosts, and the charge levels, are unchecked. In 15 repeats, a cell with 1.8 times the atoms changed r²SCAN's binding by 0.025 eV (3%) on average, and by up to 0.08 eV (20%) for a charged dopant in GaAs. In 5, a longer line changed it by 0.016 eV (1%) on average. In 29 random cases, two searches from different seeds, one twice as wide and neither with exchanges of atoms, gave main values within 0.05 eV in 25. For a vacancy and an interstitial in SiC they differed by 0.6 and 0.7 eV (19 and 66%). In 6 cases the energy at some charge differed by over 0.1 eV, so the other charges and the levels are less sure. On 67 bindings in 14 semiconductors, r²SCAN in VASP differed by 0.024 eV (2%) on average, and at most by 0.18 eV (43%), for Cu in InP. That leaves out five in which VASP ended in another spin state, and those in which it gave no value. In 58 tests of r²SCAN, PBEsol and RPBE on small cells, these settings gave forces within 0.5% of those at 600 eV with the default cores.", "doubts": ["Some of these results are doubtful; see the notes after them."], "charge": {"at_the_core": 0, "in_the_perfect_crystal": 0}, "binding_energy_eV": {"r²SCAN": 4.43, "HSE06": 4.44, "dielectric-dependent r²SCAN hybrid": 4.52}, "by_charge": {"+3": {"r²SCAN at the core": "2 N at 1.64–1.76 Å, 1.0 μB, but not stable while the clean core is neutral, so the core itself may hold these carriers", "r²SCAN in the perfect crystal": "leaves holes in a band"}, "+2": {"r²SCAN at the core": "2 N at 1.65–1.76 Å, 0.0 μB", "r²SCAN in the perfect crystal": "1 N + 3 Al at 1.92–2.33 Å, 0.0 μB, and metastable, as freeing carriers to a band gains 0.19 eV"}, "+1": {"r²SCAN at the core": "1 N at 1.72 Å, 1.0 μB", "r²SCAN in the perfect crystal": "4 Al at 2.22–2.39 Å, 1.0 μB", "binding_eV": {"r²SCAN": 5.29}}, "0": {"r²SCAN at the core": "5 Al + 2 N at 2.42–2.97 Å, 0.0 μB", "r²SCAN in the perfect crystal": "4 Al at 2.19–2.22 Å, 0.0 μB", "binding_eV": {"r²SCAN": 4.43, "HSE06": 4.44}}, "−1": {"r²SCAN at the core": "4 Al + 2 N at 2.39–2.90 Å, 1.0 μB, but not stable while the clean core is neutral, so the core itself may hold these carriers", "r²SCAN in the perfect crystal": "not calculated"}, "−2": {"r²SCAN at the core": "4 Al + 1 N at 2.32–2.76 Å, 0.0 μB, but not stable while the clean core is neutral, so the core itself may hold these carriers", "r²SCAN in the perfect crystal": "leaves electrons in a band"}}, "charge_levels": {"about": "Transitions between the charges that count, in eV above the perfect crystal's valence edge, so with no shallow, hydrogen-like ones. HSE06 has only the charges that r²SCAN makes stable, or nearly so, in or near its gap, at the core or in the crystal. The core's are given only within the window in which the clean core stays neutral, as judged by the clean array's bands and by opening or forming a bond to trap two carriers, with like trials of one. Here it's narrowed by a deeper trap, which separate runs found by relaxing a guest's charged form without the guest.", "r²SCAN": {"crystal's_gap": 4.91, "in_the_perfect_crystal": {"+1/0": 0.46}, "window": [1.14, 3.24], "at_the_core": {"+2/0": 2.0}, "binding_eV_with_the_Fermi_level_at_the_window's_ends": [6.15, 4.43]}, "HSE06": {"crystal's_gap": 5.59, "in_the_perfect_crystal": {"+2/+1": 0.59, "+1/0": 0.91}, "window": [1.78, 3.77], "at_the_core": {"+2/0": 2.64}, "binding_eV_with_the_Fermi_level_at_the_window's_ends": [6.15, 4.44]}}, "by_place": {"about": "r²SCAN's binding at each unlike place that it relaxed, with the charge 0 there and in the perfect crystal.", "columns": ["x from the core's middle (Å)", "y", "the clean site's volume (% over the crystal's)", "nearest atoms", "binding (eV)"], "rows": [[-0.8, -1.5, 24.5, "5 Al + 2 N at 2.42–2.97 Å", 4.43], [-2.4, 0.9, 5.2, "1 N at 1.79 Å", 4.26], [-0.5, -1.5, 4.0, "1 N at 1.62 Å", 3.97], [0.2, -0.3, 4.0, "1 N at 1.73 Å", 3.29], [-0.2, -0.4, 4.0, "2 N at 1.63–1.79 Å", 3.12], [-2.4, 5.2, "4 Al + 1 N at 2.35–2.74 Å", 2.88], [-0.1, -0.2, 2.0, "1 N at 1.74 Å", 2.8], [-2.0, -1.4, -9.0, "1 N at 1.73 Å", 0.3], [9.3, 9.9, 0.2, "4 Al at 2.19–2.22 Å", 0.06, "between the dislocations"]]}, "structures_in_r²SCAN": {"about": "Of the main states. Atoms are given in Å from the guest, with z along the line, and at the core y normal to {1-100}. The crystal's nearest neighbours are 1.89 Å apart. A Löwdin charge depends on its basis, and suits only a comparison of the two places.", "clean_core": {"period_ang": 9.96, "in_9.96_ang_of_line": {"rings_of_3_4_5_or_7_atoms": {"4": 4}, "atoms_without_their_four_usual_neighbours": {"Al bonded to 3 N": 4, "N bonded to 3 Al": 4}}, "shortest_and_longest_bonds_ang": {"Al–N": [1.75, 2.12]}, "least_and_greatest_bond_angle_deg": [82, 162]}, "at_the_core": {"ang_from_the_core's_middle": 1.7, "clean_site's_Voronoi_volume_percent_over_the_crystal's": 24.5, "clean_site's_neighbours": {"Al": 3}, "electron's_potential_energy_at_the_clean_site_over_the_far_atoms'_eV": 0.49, "nearest_atoms": "5 Al + 2 N at 2.42–2.97 Å", "ang_off_its_site": 0.72, "host_atoms_that_moved_over_0.3_bonds": 0, "Lowdin_charge_e": -0.34, "moment_added_to_the_cell_muB": 0.0, "atoms": ["P 0.00 0.00 0.00", "Al -2.30 0.75 -0.05", "Al -0.65 -2.19 0.87", "Al 2.36 -0.38 -0.56", "Al 1.27 0.74 2.00", "Al -0.90 -0.15 -2.40", "N -2.21 0.51 1.89", "N 2.63 -0.32 1.33", "Al 0.86 2.87 0.49", "N 0.42 0.82 -3.01", "N -0.76 -2.03 -2.31", "N 0.96 -3.05 0.57", "Al -0.77 -0.49 3.13", "Al 0.80 -2.93 -1.33", "N 0.69 2.97 -1.45"]}, "in_the_perfect_crystal": {"nearest_atoms": "4 Al at 2.19–2.22 Å", "ang_off_its_site": 0.03, "host_atoms_that_moved_over_0.3_bonds": 0, "Lowdin_charge_e": -0.51, "moment_added_to_the_cell_muB": 0.0, "relaxation_volume_from_the_cell's_pressure_ang3": 15.2, "atoms": ["P 0.00 0.00 0.00", "Al 0.00 -2.07 0.71", "Al -1.79 1.03 0.71", "Al 1.79 1.03 0.71", "Al 0.00 0.00 -2.22", "Al 0.00 0.00 3.04", "N 0.00 -1.85 -2.56", "N 1.60 0.93 -2.56", "N -1.60 0.92 -2.56", "N 0.00 -1.86 2.59", "N 1.61 0.93 2.59", "N -1.61 0.93 2.59", "N 1.59 -2.78 0.02", "N 3.20 0.01 0.02", "N -3.20 0.01 0.02", "N -1.59 -2.78 0.02", "N -1.61 2.76 0.02", "N 1.61 2.76 0.02"]}}, "notes_on_the_results": {"doubts": ["Atoms over two bonds from the defect moved by up to 0.5 Å, so the core has shifted or been rebuilt, and the value holds for one defect in each 10 Å of line."]}, "run_times": ["r²SCAN relaxation of the host alone in the dipole's cell, with a search for lower electronic states, in our DFT code (672 atoms): 553 s on 16 vCPUs (AMD EPYC).", "a search of a defect's sites and shapes, with the learned potential PET-MAD, 2 runs (672 atoms): 290 to 468 s each on 16 vCPUs (AMD EPYC).", "r²SCAN relaxation of the defect in the dipole's cell, with a search for lower electronic states, in our DFT code, 20 runs (672 atoms): 22 to 86 s each on one H100.", "relaxations with a learned potential, and not DFT, 11 runs (672 atoms): 4 to 26 s each on one shared H100.", "r²SCAN relaxation of the host after the guest has left, in the dipole's cell, with a search for lower electronic states, in our DFT code, 12 runs (672 atoms): 24 to 43 s each on one H100.", "HSE06 single point of the defect in the dipole's cell, with a search for lower electronic states, in our DFT code, 4 runs (672 atoms): 39 to 55 s each on one H100.", "HSE06 single point of the host alone in the dipole's cell, with a search for lower electronic states, in our DFT code (672 atoms): 37 s on one H200.", "r²SCAN relaxation of carriers that the clean core traps, in the dipole's cell, with a search for lower electronic states, in our DFT code, 11 runs (672 atoms): 645 to 8,561 s each on 16 vCPUs (AMD EPYC, Intel Xeon).", "r²SCAN relaxation of the host after the guest has left, in the dipole's cell, with a search for lower electronic states, in our DFT code, 3 runs (672 atoms): 529 to 1,340 s each on 16 vCPUs (AMD EPYC, Intel Xeon).", "HSE06 single point of carriers that the clean core traps, in the dipole's cell, with a search for lower electronic states, in our DFT code, 4 runs (672 atoms): 1,423 to 1,816 s each on 32 vCPUs (AMD EPYC 9755, Intel Xeon).", "dielectric-dependent r²SCAN hybrid single point of the defect in the dipole's cell, with a search for lower electronic states, in our DFT code (672 atoms): 52 s on one H100.", "dielectric-dependent r²SCAN hybrid single point of the host alone in the dipole's cell, with a search for lower electronic states, in our DFT code (672 atoms): 53 s on one H200.", "r²SCAN relaxation of the host alone in the perfect supercell, with a search for lower electronic states, in our DFT code (672 atoms): 371 s on 16 vCPUs (AMD EPYC).", "r²SCAN relaxation of the defect in the perfect supercell, with a search for lower electronic states, in our DFT code, 10 runs (672 atoms): 22 to 391 s each on one H100.", "HSE06 single point of the defect in the perfect supercell, with a search for lower electronic states, in our DFT code, 3 runs (672 atoms): 39 to 44 s each on one H100.", "HSE06 single point of the host alone in the perfect supercell, with a search for lower electronic states, in our DFT code (672 atoms): 45 s on one H200.", "dielectric-dependent r²SCAN hybrid single point of the defect in the perfect supercell, with a search for lower electronic states, in our DFT code (672 atoms): 54 s on one H100.", "dielectric-dependent r²SCAN hybrid single point of the host alone in the perfect supercell, with a search for lower electronic states, in our DFT code (672 atoms): 54 s on one H200."]}